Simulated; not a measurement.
{"formula": "Y2Au3Si2", "space_group": "C2/m", "property": "Mössbauer parameters", "of": {"nucleus": "197Au"}, "method": {"name": "r²SCAN", "program": "dft", "known_error": "Those of linear gold(I) were 11 to 38% too small, and those of square-planar gold(III) up to 1.9 mm/s off, most of all where the measured one is near zero."}, "notes": ["Spin–orbit coupling is left out, which can move the gradients at and beside Au. In our tests it moved some heavy elements' by next to nothing, and Bi's in Bi₂Se₃ by over half.", "The line was fitted to shifts from −1.47 to +2.45 mm/s, so one outside that range may be further off."], "values": {"sites": {"Au1": {"isomer_shift_mm_per_s": null, "quadrupole_splitting_mm_per_s": 1.11, "Vzz_1e21_V_per_m2": 10.4, "asymmetry": 0.12, "Vzz_axis": "at 58° to its shortest bond (to Si)"}, "Au2": {"isomer_shift_mm_per_s": null, "quadrupole_splitting_mm_per_s": 1.03, "Vzz_1e21_V_per_m2": 9.11, "asymmetry": 0.62, "Vzz_axis": "along b"}}}, "structure": {"cell": {"a": 10.317, "b": 4.027, "c": 7.196, "beta": 115.33}, "sites": [["Y", "4i", 0.3604, 0, 0.2241], ["Au", "2a", 0, 0, 0], ["Au", "4i", 0.1223, 0, 0.4454], ["Si", "4i", 0.353, 0, 0.8]], "relaxed_in": "r²SCAN", "starting_structure": "a calculated one from the Alexandria database"}, "ground_state": {"method": "r²SCAN", "program": "dft", "energy_above_hull_meV_per_atom": 113, "magnetic_order": "none"}, "notes_on_the_results": {"notes": ["The parameters are for atoms at rest. Velocities are for the γ ray of 77.3 keV. The splitting has the sign of eQVzz, for the ground level's tabulated quadrupole moment Q of +547 mb (Stone, IAEA, INDC(NDS)-0833, 2021). A site's number counts its element's sites in the structure's order.", "At Au1 the isomer shift comes out as +2.65 mm/s.", "At Au2 the isomer shift comes out as +2.83 mm/s.", "By Löwdin's projections in the DFT code, Au1's d orbitals hold 9.50 electrons, and dxy + dx²−y² − (dxz + dyz)/2 − dz² is −0.02, with z along the axis of Vzz; Au2's d orbitals hold 9.60 electrons, and dxy + dx²−y² − (dxz + dyz)/2 − dz² is 0.00, with z along the axis of Vzz. These counts move charge from anions to cations, so they compare only between sites with like neighbours, and to about 0.03 electron. A positive imbalance makes Vzz more positive, but uneven p orbitals, which aren't counted, often outweigh it.", "The isomer shift is against a source in Pt, from the density at the nucleus by a straight line that is fitted to the measured shifts of 12 sites. It misses those by nearly a fifth of their range, so the shift isn't given as a value."]}, "run_times": {"this_property": ["r²SCAN single point with electric field gradients (7 atoms, 2,916 k-points): 52 s on 16 vCPUs (Intel Xeon).", "r²SCAN single point with electric field gradients on a coarser k-mesh as a check (7 atoms, 1,470 k-points): 2.0 min on 4 vCPUs (Intel Xeon).", "r²SCAN single point (7 atoms, 735 k-points): 7 s on 16 vCPUs (AMD EPYC).", "Together these used 24 vCPU-minutes."]}}